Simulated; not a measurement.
{"formula": "KHgF3", "space_group": "Pm-3m", "property": "electric field gradients and quadrupole couplings", "method": {"name": "r²SCAN", "program": "dft", "known_error": "In our tests on 74 crystals, 83 quadrupole couplings of various elements lay typically 10% from the measured ones, and within 25% four times in five, though small ones can be far off."}, "notes": ["The gradients are for atoms at rest. Vzz is the tensor's principal value of largest size.", "Spin–orbit coupling is left out, which can move the gradients at and beside Hg. In our tests it moved some heavy elements' by next to nothing, and Bi's in Bi₂Se₃ by over half.", "The remaining notes are on the crystal's structure and ground state.", "A real form can lie above another if it is made at high pressure or temperature. DFT can also misrank two forms, as r²SCAN puts rutile above anatase, and hcp Co above bcc.", "With spin–orbit coupling a gap in r²SCAN is usually too narrow, so it needn't be nearer the real one than the gap without."], "values": {"sites": {"K": {"Vzz_1e21_V_per_m2": 0.0}, "Hg": {"Vzz_1e21_V_per_m2": 0.0}, "F": {"Vzz_1e21_V_per_m2": 10.8, "asymmetry": 0.0, "Vzz_axis": "along ⟨100⟩ (towards a neighbouring Hg)"}}}, "structure": {"cell": {"a": 4.518}, "sites": [["K", "1a", 0, 0, 0], ["Hg", "1b", 0.5, 0.5, 0.5], ["F", "3c", 0, 0.5, 0.5]], "relaxed_in": "r²SCAN", "starting_structure": "a calculated one from the Materials Project"}, "ground_state": {"method": "r²SCAN", "program": "dft", "energy_above_hull_meV_per_atom": 57, "magnetic_order": "none"}, "notes_on_the_results": {"notes": ["Among the atoms of F, Vzz lies along 3 different directions.", "By Löwdin's projections, F's p orbital along the axis of Vzz holds 1.82 electrons, and the two across it 1.97 each on average. These counts move charge from anions to cations, so they compare only between sites with like neighbours, and to about 0.03 electron. In our tests an imbalance of under 0.2 electron followed the gradient poorly.", "The remaining notes are on the crystal's structure and ground state.", "The crystal lies 57 meV per atom above another structure of this formula, one from Alexandria in space group Pmma.", "At its size, the gap in r²SCAN is typically 20 to 40% too narrow, by our tests, and can be under half the real one."]}, "run_times": {"this_property": ["r²SCAN single point with electric field gradients (5 atoms, 500 k-points): 4 s on 4 vCPUs (AMD EPYC).", "r²SCAN single point (5 atoms, 500 k-points): 3 s on 4 vCPUs (AMD EPYC).", "Together these used 28 vCPU-seconds."]}}